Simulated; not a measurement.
{"material": "monolayer HfSe₂ on Ru(11-20)", "family": "contacts to monolayer semiconductors", "design": {"channel": "HfSe2", "contact": "Ru", "face": "(11-20)"}, "system": "monolayer HfSe₂ on Ru(11-20)", "channel": "HfSe₂", "contact": "Ru", "contact_structure": "hcp", "contact_face": "(11-20)", "method": "One unstrained sheet on a slab of the contact, relaxed in r²SCAN+rVV10 by our DFT code, with 0.1 eV of Gaussian smearing, from a structure that the learned potential PET-MAD had chosen and relaxed. The free sheet's HSE06 band edges, with spin–orbit shifts from r²SCAN in VASP, are placed by the electrostatic potential at the sheet's innermost atoms. The values are the cells' weighted mean.", "check_against_measurements": {"summary": "Against published spectra of 18 monolayers on clean conductors (such as those of Bruix et al.), hole barriers were 0.20 eV off (root mean square, and 0.64 at worst), and the change from one channel to another 0.13 eV off, while three monolayer transistors' electron barriers (Xing et al. and Liu et al.) were 0.16 to 0.63 eV under the calculated ones. The change from one contact to another is much less sure: in those spectra it was 0.23 eV off, no better than predicting no change (0.20), and in devices, mostly of thicker flakes that were calculated as one sheet, it was 0.34 eV off against 0.42, a gain that rests on one laboratory's series, with only 5 of 14 large calculated changes measured at half their size or more. One more measured contact gave no result, as its relaxation didn't settle. A later comparison, with one spectrum each of MoSSe, WSSe, PtTe₂, phosphorene, arsenene and PbI₂ (such as that of Sakano et al.), was worse: their hole barriers were 0.38 eV off (0.73 for phosphorene), and a change of channel 0.41 eV, against 0.73 for predicting none. Beyond those, only the dichalcogenides of Mo and W, PtSe₂, InSe and GaSe were compared. The other properties, the metallic compounds and most of the other contacts weren't.", "properties": {"electron barrier": {"bar": "missed, with an error of 0.23 eV in a change of contact in spectra, against 0.20 for predicting no change, though it met the bar in devices and, over all the spectra, for a change of channel", "least_change_taken_as_resolved": "0.45 eV"}, "hole barrier": {"bar": "missed, with an error of 0.23 eV in a change of contact in spectra, against 0.20 for predicting no change, though it met the bar in devices and, over all the spectra, for a change of channel", "least_change_taken_as_resolved": "0.45 eV"}}, "failed": {"a barrier's change between two contacts, against spectra": "an error in a change of 0.23 eV, against a bar of 0.40 and 0.20 for predicting no change, though it beat that against devices"}}, "limits": "This is an ideal, clean and static contact to an undoped sheet, unlike a metal that is evaporated straight onto one. The free sheet's edges are moved rigidly, which leaves out the contact's screening of the gap and the mixing of their states. Barriers read from transistors can be far lower. Only pure Fe, Co and Ni have spin, and no charge density wave is looked for, though a contact's free top layer can relax into one. The sheet can shift one thin slab's work function by up to about 0.3 eV.", "caution": "Some of these results are doubtful; see the notes after them.", "definitions": "The electron barrier is the sheet's conduction edge less the Fermi level, and the hole barrier the Fermi level less its valence edge. The spacing is between the two facing planes of atoms. The work of separation parts the two without letting either relax.", "free_sheet": {"structure": "1T", "lattice_A": [3.754, 3.754], "ionisation_energy_eV": 5.908, "electron_affinity_eV": 4.772}, "values": {"electron_barrier_eV": 0.413, "hole_barrier_eV": 0.723, "work_function_of_slab_underside_eV": 4.444, "vacuum_level_change_on_adding_sheet_eV": 0.423, "rigid_work_of_separation_J_per_m2": 2.208, "spacing_between_outer_planes_A": 1.563}, "cells": [{"contact_thickness": "6 planes", "contact_strains": [0.035, -0.035], "area_A2": 158.7, "weight": 0.5, "values": {"electron_barrier_eV": 0.414, "hole_barrier_eV": 0.722, "work_function_of_slab_underside_eV": 4.517, "vacuum_level_change_on_adding_sheet_eV": 0.351, "rigid_work_of_separation_J_per_m2": 2.205, "spacing_between_outer_planes_A": 1.563}, "largest_force_eV_per_A": 0.037, "structure_from_learned_potential": {"cell_A": [[-1.877, 9.754, 0.0], [-15.018, -6.503, 0.0], [0.0, 0.0, 25.536]], "symbols": ["Hf", "Se", "Se", "Hf", "Se", "Se", "Hf", "Se", "Se", "Hf", "Se", "Se", "Hf", "Se", "Se", "Hf", "Se", "Se", "Hf", "Se", "Se", "Hf", "Se", "Se", "Hf", "Se", "Se", "Hf", "Se", "Se", "Hf", "Se", "Se", "Hf", "Se", "Se", "Hf", "Se", "Se", "Ru", "Ru", "Ru", "Ru", "Ru", "Ru", "Ru", "Ru", "Ru", "Ru", "Ru", "Ru", "Ru", "Ru", "Ru", "Ru", "Ru", "Ru", "Ru", "Ru", "Ru", "Ru", "Ru", "Ru", "Ru", "Ru", "Ru", "Ru", "Ru", "Ru", "Ru", "Ru", "Ru", "Ru", "Ru", "Ru", "Ru", "Ru", "Ru", "Ru", "Ru", "Ru", "Ru", "Ru", "Ru", "Ru", "Ru", "Ru", "Ru", "Ru", "Ru", "Ru", "Ru", "Ru", "Ru", "Ru", "Ru", "Ru", "Ru", "Ru", "Ru", "Ru", "Ru", "Ru", "Ru", "Ru", "Ru", "Ru", "Ru", "Ru", "Ru", "Ru", "Ru", "Ru", "Ru", "Ru", "Ru", "Ru", "Ru", "Ru", "Ru", "Ru", "Ru", "Ru", "Ru", "Ru", "Ru", "Ru", "Ru", "Ru", "Ru", "Ru", "Ru", "Ru", "Ru", "Ru"], "positions_A": [[-19.89, 0.243, 16.508], [-19.769, 2.333, 18.329], [-17.899, 1.514, 15.131], [-21.701, 3.539, 17.082], [-21.696, 5.763, 18.525], [-19.834, 4.668, 15.556], [-16.128, 0.269, 16.784], [-15.937, 2.447, 18.29], [-14.136, 1.173, 15.26], [-17.846, 3.508, 16.894], [-17.945, 5.667, 18.536], [-16.067, 4.845, 15.344], [-19.772, 6.879, 17.011], [-19.923, 9.101, 18.32], [-17.873, 7.78, 15.249], [-14.105, 3.519, 16.567], [-14.165, 5.598, 18.403], [-12.238, 4.851, 15.003], [-16.096, 6.878, 17.126], [-16.095, 9.085, 18.492], [-14.194, 7.846, 15.538], [-10.524, 3.55, 16.721], [-10.295, 5.685, 18.32], [-8.528, 4.599, 15.236], [-12.253, 6.704, 16.993], [-12.314, 8.938, 18.531], [-10.496, 8.077, 15.484], [-14.113, 10.09, 16.951], [-14.208, 12.304, 18.335], [-12.278, 11.008, 15.16], [-6.666, 3.581, 16.91], [-6.65, 5.819, 18.264], [-4.735, 4.317, 15.221], [-8.46, 6.841, 16.629], [-8.587, 8.911, 18.44], [-6.724, 8.228, 15.006], [-10.499, 10.21, 17.086], [-10.5, 12.394, 18.462], [-8.574, 11.098, 15.457], [-0.003, -0.048, 13.631], [-3.051, 5.187, 13.699], [-4.273, 0.731, 13.586], [-7.243, 5.962, 13.706], [-8.456, 1.558, 13.599], [-9.65, -2.876, 13.591], [-12.674, 2.3, 13.702], [-13.893, -2.099, 13.576], [-12.459, -5.392, 13.653], [-15.58, -0.041, 13.676], [-1.687, 1.963, 13.522], [-4.755, 7.262, 13.697], [-5.946, 2.796, 13.616], [-7.048, -1.762, 13.601], [-10.195, 3.613, 13.748], [-11.34, -0.853, 13.558], [-14.418, -4.268, 12.246], [-2.471, 7.514, 12.254], [-3.657, 3.035, 12.268], [-4.8, -1.43, 12.215], [-7.885, 3.848, 12.268], [-9.026, -0.617, 12.264], [-12.079, 4.671, 12.234], [-13.292, 0.19, 12.261], [-11.925, -3.166, 12.275], [-14.957, 2.119, 12.273], [-1.138, 4.13, 12.23], [-2.29, -0.314, 12.274], [-5.334, 4.965, 12.254], [-6.531, 0.466, 12.254], [-9.56, 5.768, 12.286], [-10.745, 1.295, 12.228], [-13.845, -2.032, 10.931], [-1.877, 9.754, 10.931], [-3.05, 5.284, 10.931], [-4.224, 0.813, 10.931], [-7.274, 6.096, 10.931], [-8.448, 1.626, 10.931], [-9.621, -2.845, 10.931], [-12.671, 2.439, 10.931], [-11.342, -0.948, 10.931], [-12.515, -5.419, 10.931], [-15.565, -0.136, 10.931], [-1.721, 1.897, 10.931], [-4.771, 7.18, 10.931], [-5.945, 2.71, 10.931], [-7.118, -1.761, 10.931], [-10.168, 3.522, 10.931], [-13.258, 0.203, 9.588], [-14.431, -4.268, 9.588], [-2.464, 7.519, 9.588], [-3.637, 3.048, 9.588], [-4.81, -1.422, 9.588], [-7.861, 3.861, 9.588], [-9.034, -0.61, 9.588], [-12.085, 4.674, 9.588], [-10.755, 1.287, 9.588], [-11.928, -3.184, 9.588], [-14.979, 2.1, 9.588], [-1.134, 4.132, 9.588], [-2.307, -0.339, 9.588], [-5.358, 4.945, 9.588], [-6.531, 0.474, 9.588], [-9.582, 5.758, 9.588], [-12.671, 2.439, 8.228], [-13.845, -2.032, 8.228], [-1.877, 9.754, 8.228], [-3.05, 5.284, 8.228], [-4.224, 0.813, 8.228], [-7.274, 6.096, 8.228], [-8.448, 1.626, 8.228], [-9.621, -2.845, 8.228], [-10.168, 3.522, 8.228], [-11.342, -0.948, 8.228], [-12.515, -5.419, 8.228], [-15.565, -0.136, 8.228], [-1.721, 1.897, 8.228], [-4.771, 7.18, 8.228], [-5.945, 2.71, 8.228], [-7.118, -1.761, 8.228], [-12.085, 4.674, 7.0], [-13.258, 0.203, 7.0], [-14.431, -4.268, 7.0], [-2.464, 7.519, 7.0], [-3.637, 3.048, 7.0], [-4.81, -1.422, 7.0], [-7.861, 3.861, 7.0], [-9.034, -0.61, 7.0], [-9.582, 5.758, 7.0], [-10.755, 1.287, 7.0], [-11.928, -3.184, 7.0], [-14.979, 2.1, 7.0], [-1.134, 4.132, 7.0], [-2.307, -0.339, 7.0], [-5.358, 4.945, 7.0], [-6.531, 0.474, 7.0]]}, "structure_after_dft": {"cell_A": [[-1.877, 9.754, 0.0], [-15.018, -6.503, 0.0], [0.0, 0.0, 25.536]], "symbols": ["Hf", "Se", "Se", "Hf", "Se", "Se", "Hf", "Se", "Se", "Hf", "Se", "Se", "Hf", "Se", "Se", "Hf", "Se", "Se", "Hf", "Se", "Se", "Hf", "Se", "Se", "Hf", "Se", "Se", "Hf", "Se", "Se", "Hf", "Se", "Se", "Hf", "Se", "Se", "Hf", "Se", "Se", "Ru", "Ru", "Ru", "Ru", "Ru", "Ru", "Ru", "Ru", "Ru", "Ru", "Ru", "Ru", "Ru", "Ru", "Ru", "Ru", "Ru", "Ru", "Ru", "Ru", "Ru", "Ru", "Ru", "Ru", "Ru", "Ru", "Ru", "Ru", "Ru", "Ru", "Ru", "Ru", "Ru", "Ru", "Ru", "Ru", "Ru", "Ru", "Ru", "Ru", "Ru", "Ru", "Ru", "Ru", "Ru", "Ru", "Ru", "Ru", "Ru", "Ru", "Ru", "Ru", "Ru", "Ru", "Ru", "Ru", "Ru", "Ru", "Ru", "Ru", "Ru", "Ru", "Ru", "Ru", "Ru", "Ru", "Ru", "Ru", "Ru", "Ru", "Ru", "Ru", "Ru", "Ru", "Ru", "Ru", "Ru", "Ru", "Ru", "Ru", "Ru", "Ru", "Ru", "Ru", "Ru", "Ru", "Ru", "Ru", "Ru", "Ru", "Ru", "Ru", "Ru", "Ru", "Ru", "Ru"], "positions_A": [[-19.938, 0.192, 16.478], [-19.859, 2.275, 18.339], [-18.083, 1.62, 15.138], [-21.757, 3.593, 17.131], [-21.751, 5.826, 18.443], [-19.854, 4.584, 15.572], [-16.285, 0.226, 16.549], [-15.961, 2.327, 18.197], [-14.131, 1.123, 15.216], [-17.914, 3.464, 16.987], [-17.995, 5.661, 18.512], [-16.128, 4.822, 15.336], [-19.749, 6.866, 16.891], [-19.961, 9.058, 18.226], [-17.855, 7.639, 15.107], [-14.163, 3.454, 16.472], [-14.174, 5.502, 18.392], [-12.255, 4.827, 14.96], [-16.082, 6.794, 17.13], [-16.163, 9.077, 18.286], [-14.191, 7.673, 15.493], [-10.558, 3.449, 16.654], [-10.326, 5.595, 18.264], [-8.645, 4.652, 15.2], [-12.28, 6.705, 17.041], [-12.328, 8.92, 18.482], [-10.534, 8.042, 15.461], [-14.087, 10.004, 16.782], [-14.251, 12.201, 18.22], [-12.281, 10.921, 15.048], [-6.718, 3.545, 16.692], [-6.699, 5.732, 18.174], [-4.709, 4.315, 15.156], [-8.496, 6.846, 16.593], [-8.609, 8.86, 18.458], [-6.735, 8.216, 14.936], [-10.446, 10.134, 17.028], [-10.51, 12.356, 18.319], [-8.53, 10.979, 15.384], [0.069, -0.145, 13.673], [-2.998, 5.213, 13.771], [-4.326, 0.734, 13.601], [-7.183, 5.866, 13.757], [-8.456, 1.577, 13.647], [-9.674, -2.895, 13.588], [-12.611, 2.262, 13.778], [-13.906, -2.05, 13.582], [-12.466, -5.424, 13.675], [-15.633, 0.03, 13.704], [-1.689, 1.976, 13.568], [-4.783, 7.251, 13.672], [-6.032, 2.901, 13.69], [-7.046, -1.809, 13.62], [-10.243, 3.634, 13.726], [-11.372, -0.785, 13.65], [-14.417, -4.266, 12.271], [-2.515, 7.516, 12.241], [-3.664, 3.022, 12.293], [-4.812, -1.423, 12.21], [-7.928, 3.843, 12.256], [-9.024, -0.612, 12.28], [-12.113, 4.679, 12.217], [-13.3, 0.187, 12.269], [-11.949, -3.174, 12.281], [-14.922, 2.111, 12.265], [-1.137, 4.126, 12.222], [-2.288, -0.3, 12.294], [-5.291, 4.96, 12.238], [-6.554, 0.46, 12.266], [-9.543, 5.764, 12.292], [-10.722, 1.294, 12.213], [-13.845, -2.032, 10.964], [-1.877, 9.754, 10.964], [-3.05, 5.284, 10.964], [-4.224, 0.813, 10.964], [-7.274, 6.096, 10.964], [-8.448, 1.626, 10.964], [-9.621, -2.845, 10.964], [-12.671, 2.439, 10.964], [-11.342, -0.948, 10.964], [-12.515, -5.419, 10.964], [-15.565, -0.136, 10.964], [-1.721, 1.897, 10.964], [-4.771, 7.18, 10.964], [-5.945, 2.71, 10.964], [-7.118, -1.761, 10.964], [-10.168, 3.522, 10.964], [-13.258, 0.203, 9.617], [-14.431, -4.268, 9.617], [-2.464, 7.519, 9.617], [-3.637, 3.048, 9.617], [-4.81, -1.422, 9.617], [-7.861, 3.861, 9.617], [-9.034, -0.61, 9.617], [-12.085, 4.674, 9.617], [-10.755, 1.287, 9.617], [-11.928, -3.184, 9.617], [-14.979, 2.1, 9.617], [-1.134, 4.132, 9.617], [-2.307, -0.339, 9.617], [-5.358, 4.945, 9.617], [-6.531, 0.474, 9.617], [-9.582, 5.758, 9.617], [-12.671, 2.439, 8.252], [-13.845, -2.032, 8.252], [-1.877, 9.754, 8.252], [-3.05, 5.284, 8.252], [-4.224, 0.813, 8.252], [-7.274, 6.096, 8.252], [-8.448, 1.626, 8.252], [-9.621, -2.845, 8.252], [-10.168, 3.522, 8.252], [-11.342, -0.948, 8.252], [-12.515, -5.419, 8.252], [-15.565, -0.136, 8.252], [-1.721, 1.897, 8.252], [-4.771, 7.18, 8.252], [-5.945, 2.71, 8.252], [-7.118, -1.761, 8.252], [-12.085, 4.674, 7.008], [-13.258, 0.203, 7.008], [-14.431, -4.268, 7.008], [-2.464, 7.519, 7.008], [-3.637, 3.048, 7.008], [-4.81, -1.422, 7.008], [-7.861, 3.861, 7.008], [-9.034, -0.61, 7.008], [-9.582, 5.758, 7.008], [-10.755, 1.287, 7.008], [-11.928, -3.184, 7.008], [-14.979, 2.1, 7.008], [-1.134, 4.132, 7.008], [-2.307, -0.339, 7.008], [-5.358, 4.945, 7.008], [-6.531, 0.474, 7.008]]}}, {"contact_thickness": "7 planes", "contact_strains": [0.035, -0.035], "area_A2": 158.7, "weight": 0.5, "values": {"electron_barrier_eV": 0.413, "hole_barrier_eV": 0.724, "work_function_of_slab_underside_eV": 4.371, "vacuum_level_change_on_adding_sheet_eV": 0.495, "rigid_work_of_separation_J_per_m2": 2.21, "spacing_between_outer_planes_A": 1.564}, "largest_force_eV_per_A": 0.028, "structure_from_learned_potential": {"cell_A": [[-1.877, 9.754, 0.0], [-15.018, -6.503, 0.0], [0.0, 0.0, 26.889]], "symbols": ["Hf", "Se", "Se", "Hf", "Se", "Se", "Hf", "Se", "Se", "Hf", "Se", "Se", "Hf", "Se", "Se", "Hf", "Se", "Se", "Hf", "Se", "Se", "Hf", "Se", "Se", "Hf", "Se", "Se", "Hf", "Se", "Se", "Hf", "Se", "Se", "Hf", "Se", "Se", "Hf", "Se", "Se", "Ru", "Ru", "Ru", "Ru", "Ru", "Ru", "Ru", "Ru", "Ru", "Ru", "Ru", "Ru", "Ru", "Ru", "Ru", "Ru", "Ru", "Ru", "Ru", "Ru", "Ru", "Ru", "Ru", "Ru", "Ru", "Ru", "Ru", "Ru", "Ru", "Ru", "Ru", "Ru", "Ru", "Ru", "Ru", "Ru", "Ru", "Ru", "Ru", "Ru", "Ru", "Ru", "Ru", "Ru", "Ru", "Ru", "Ru", "Ru", "Ru", "Ru", "Ru", "Ru", "Ru", "Ru", "Ru", "Ru", "Ru", "Ru", "Ru", "Ru", "Ru", "Ru", "Ru", "Ru", "Ru", "Ru", "Ru", "Ru", "Ru", "Ru", "Ru", "Ru", "Ru", "Ru", "Ru", "Ru", "Ru", "Ru", "Ru", "Ru", "Ru", "Ru", "Ru", "Ru", "Ru", "Ru", "Ru", "Ru", "Ru", "Ru", "Ru", "Ru", "Ru", "Ru", "Ru", "Ru", "Ru", "Ru", "Ru", "Ru", "Ru", "Ru", "Ru", "Ru", "Ru", "Ru", "Ru", "Ru", "Ru", "Ru", "Ru", "Ru"], "positions_A": [[-17.473, 2.728, 18.435], [-17.463, 4.948, 19.873], [-15.593, 3.836, 16.913], [-19.331, 6.016, 18.26], [-19.32, 8.256, 19.607], [-17.4, 6.739, 16.573], [-13.61, 2.672, 18.258], [-13.716, 4.841, 19.889], [-11.834, 4.014, 16.712], [-15.533, 6.057, 18.35], [-15.695, 8.273, 19.668], [-13.635, 6.953, 16.595], [-17.535, 9.17, 17.851], [-17.422, 11.259, 19.678], [-15.539, 10.444, 16.483], [-11.868, 6.056, 18.482], [-11.864, 8.261, 19.852], [-9.966, 7.031, 16.896], [-13.774, 9.193, 18.139], [-13.578, 11.37, 19.652], [-11.784, 10.111, 16.625], [-8.024, 5.885, 18.344], [-8.082, 8.118, 19.889], [-6.273, 7.267, 16.838], [-9.884, 9.271, 18.314], [-9.975, 11.484, 19.701], [-8.053, 10.192, 16.521], [-11.744, 12.454, 17.931], [-11.81, 14.536, 19.76], [-9.887, 13.786, 16.356], [-4.234, 6.025, 17.966], [-4.358, 8.093, 19.788], [-2.495, 7.417, 16.355], [-6.273, 9.397, 18.444], [-6.268, 11.58, 19.819], [-4.349, 10.281, 16.811], [-8.176, 12.488, 18.081], [-7.941, 14.627, 19.67], [-6.181, 13.53, 16.591], [-0.048, -0.089, 14.948], [-3.016, 5.14, 15.076], [-4.234, 0.74, 14.959], [-7.303, 6.062, 14.952], [-8.448, 1.479, 15.065], [-9.668, -2.913, 14.935], [-12.675, 2.391, 14.99], [-13.844, -2.134, 15.066], [-12.487, -5.347, 14.877], [-15.547, -0.053, 15.058], [-1.726, 1.987, 14.976], [-4.698, 7.178, 14.962], [-5.977, 2.8, 15.11], [-7.121, -1.663, 14.916], [-10.11, 3.548, 15.013], [-11.36, -0.844, 15.044], [-14.453, -4.281, 13.618], [-2.453, 7.512, 13.565], [-3.662, 3.034, 13.618], [-4.803, -1.432, 13.617], [-7.856, 3.858, 13.584], [-9.07, -0.624, 13.613], [-12.072, 4.673, 13.599], [-13.264, 0.199, 13.604], [-11.931, -3.185, 13.58], [-14.961, 2.127, 13.627], [-1.109, 4.154, 13.605], [-2.308, -0.346, 13.607], [-5.336, 4.957, 13.64], [-6.521, 0.481, 13.578], [-9.578, 5.775, 13.629], [-10.732, 1.308, 13.626], [-13.845, -2.032, 12.293], [-1.877, 9.754, 12.293], [-3.05, 5.284, 12.293], [-4.224, 0.813, 12.293], [-7.274, 6.096, 12.293], [-8.448, 1.626, 12.293], [-9.621, -2.845, 12.293], [-12.671, 2.439, 12.293], [-11.342, -0.948, 12.293], [-12.515, -5.419, 12.293], [-15.565, -0.136, 12.293], [-1.721, 1.897, 12.293], [-4.771, 7.18, 12.293], [-5.945, 2.71, 12.293], [-7.118, -1.761, 12.293], [-10.168, 3.522, 12.293], [-13.258, 0.203, 10.945], [-14.431, -4.268, 10.945], [-2.464, 7.519, 10.945], [-3.637, 3.048, 10.945], [-4.81, -1.422, 10.945], [-7.861, 3.861, 10.945], [-9.034, -0.61, 10.945], [-12.085, 4.674, 10.945], [-10.755, 1.287, 10.945], [-11.928, -3.184, 10.945], [-14.979, 2.1, 10.945], [-1.134, 4.132, 10.945], [-2.307, -0.339, 10.945], [-5.358, 4.945, 10.945], [-6.531, 0.474, 10.945], [-9.582, 5.758, 10.945], [-12.671, 2.439, 9.575], [-13.845, -2.032, 9.575], [-1.877, 9.754, 9.575], [-3.05, 5.284, 9.575], [-4.224, 0.813, 9.575], [-7.274, 6.096, 9.575], [-8.448, 1.626, 9.575], [-9.621, -2.845, 9.575], [-10.168, 3.522, 9.575], [-11.342, -0.948, 9.575], [-12.515, -5.419, 9.575], [-15.565, -0.136, 9.575], [-1.721, 1.897, 9.575], [-4.771, 7.18, 9.575], [-5.945, 2.71, 9.575], [-7.118, -1.761, 9.575], [-12.085, 4.674, 8.235], [-13.258, 0.203, 8.235], [-14.431, -4.268, 8.235], [-2.464, 7.519, 8.235], [-3.637, 3.048, 8.235], [-4.81, -1.422, 8.235], [-7.861, 3.861, 8.235], [-9.034, -0.61, 8.235], [-9.582, 5.758, 8.235], [-10.755, 1.287, 8.235], [-11.928, -3.184, 8.235], [-14.979, 2.1, 8.235], [-1.134, 4.132, 8.235], [-2.307, -0.339, 8.235], [-5.358, 4.945, 8.235], [-6.531, 0.474, 8.235], [-9.621, -2.845, 7.0], [-12.671, 2.439, 7.0], [-13.845, -2.032, 7.0], [-1.877, 9.754, 7.0], [-3.05, 5.284, 7.0], [-4.224, 0.813, 7.0], [-7.274, 6.096, 7.0], [-8.448, 1.626, 7.0], [-7.118, -1.761, 7.0], [-10.168, 3.522, 7.0], [-11.342, -0.948, 7.0], [-12.515, -5.419, 7.0], [-15.565, -0.136, 7.0], [-1.721, 1.897, 7.0], [-4.771, 7.18, 7.0], [-5.945, 2.71, 7.0]]}, "structure_after_dft": {"cell_A": [[-1.877, 9.754, 0.0], [-15.018, -6.503, 0.0], [0.0, 0.0, 26.889]], "symbols": ["Hf", "Se", "Se", "Hf", "Se", "Se", "Hf", "Se", "Se", "Hf", "Se", "Se", "Hf", "Se", "Se", "Hf", "Se", "Se", "Hf", "Se", "Se", "Hf", "Se", "Se", "Hf", "Se", "Se", "Hf", "Se", "Se", "Hf", "Se", "Se", "Hf", "Se", "Se", "Hf", "Se", "Se", "Ru", "Ru", "Ru", "Ru", "Ru", "Ru", "Ru", "Ru", "Ru", "Ru", "Ru", "Ru", "Ru", "Ru", "Ru", "Ru", "Ru", "Ru", "Ru", "Ru", "Ru", "Ru", "Ru", "Ru", "Ru", "Ru", "Ru", "Ru", "Ru", "Ru", "Ru", "Ru", "Ru", "Ru", "Ru", "Ru", "Ru", "Ru", "Ru", "Ru", "Ru", "Ru", "Ru", "Ru", "Ru", "Ru", "Ru", "Ru", "Ru", "Ru", "Ru", "Ru", "Ru", "Ru", "Ru", "Ru", "Ru", "Ru", "Ru", "Ru", "Ru", "Ru", "Ru", "Ru", "Ru", "Ru", "Ru", "Ru", "Ru", "Ru", "Ru", "Ru", "Ru", "Ru", "Ru", "Ru", "Ru", "Ru", "Ru", "Ru", "Ru", "Ru", "Ru", "Ru", "Ru", "Ru", "Ru", "Ru", "Ru", "Ru", "Ru", "Ru", "Ru", "Ru", "Ru", "Ru", "Ru", "Ru", "Ru", "Ru", "Ru", "Ru", "Ru", "Ru", "Ru", "Ru", "Ru", "Ru", "Ru", "Ru", "Ru", "Ru"], "positions_A": [[-17.538, 2.77, 18.466], [-17.525, 5.002, 19.792], [-15.617, 3.771, 16.922], [-19.38, 5.985, 18.055], [-19.379, 8.175, 19.524], [-17.38, 6.745, 16.507], [-13.699, 2.645, 18.365], [-13.769, 4.854, 19.866], [-11.91, 3.995, 16.696], [-15.527, 6.055, 18.246], [-15.745, 8.244, 19.582], [-13.632, 6.829, 16.465], [-17.596, 9.122, 17.82], [-17.525, 11.211, 19.692], [-15.733, 10.563, 16.502], [-11.868, 5.994, 18.468], [-11.936, 8.267, 19.64], [-9.963, 6.86, 16.839], [-13.939, 9.158, 17.908], [-13.611, 11.264, 19.55], [-11.791, 10.066, 16.57], [-8.061, 5.887, 18.392], [-8.107, 8.108, 19.827], [-6.317, 7.237, 16.808], [-9.86, 9.196, 18.124], [-10.027, 11.385, 19.578], [-8.058, 10.12, 16.404], [-11.808, 12.396, 17.824], [-11.838, 14.449, 19.737], [-9.909, 13.766, 16.315], [-4.276, 6.034, 17.928], [-4.388, 8.05, 19.804], [-2.512, 7.403, 16.287], [-6.225, 9.329, 18.379], [-6.287, 11.545, 19.678], [-4.312, 10.173, 16.734], [-8.215, 12.389, 18.009], [-7.98, 14.54, 19.608], [-6.293, 13.579, 16.558], [-0.099, -0.078, 14.959], [-2.962, 5.045, 15.112], [-4.232, 0.758, 15.001], [-7.327, 6.046, 14.943], [-8.388, 1.446, 15.134], [-9.682, -2.866, 14.939], [-12.605, 2.293, 15.017], [-13.791, -2.106, 15.128], [-12.49, -5.341, 14.913], [-15.573, -0.064, 15.03], [-1.803, 2.084, 15.035], [-4.703, 7.128, 14.977], [-6.011, 2.821, 15.074], [-7.148, -1.596, 15.0], [-10.123, 3.515, 15.033], [-11.407, -0.779, 15.052], [-14.458, -4.294, 13.64], [-2.465, 7.517, 13.566], [-3.698, 3.029, 13.602], [-4.803, -1.427, 13.63], [-7.891, 3.863, 13.572], [-9.072, -0.627, 13.619], [-12.074, 4.675, 13.625], [-13.307, 0.198, 13.591], [-11.93, -3.185, 13.578], [-14.963, 2.139, 13.644], [-1.07, 4.152, 13.591], [-2.327, -0.351, 13.619], [-5.32, 4.95, 13.643], [-6.5, 0.485, 13.567], [-9.601, 5.769, 13.634], [-10.702, 1.3, 13.613], [-13.845, -2.032, 12.318], [-1.877, 9.754, 12.318], [-3.05, 5.284, 12.318], [-4.224, 0.813, 12.318], [-7.274, 6.096, 12.318], [-8.448, 1.626, 12.318], [-9.621, -2.845, 12.318], [-12.671, 2.439, 12.318], [-11.342, -0.948, 12.318], [-12.515, -5.419, 12.318], [-15.565, -0.136, 12.318], [-1.721, 1.897, 12.318], [-4.771, 7.18, 12.318], [-5.945, 2.71, 12.318], [-7.118, -1.761, 12.318], [-10.168, 3.522, 12.318], [-13.258, 0.203, 10.974], [-14.431, -4.268, 10.974], [-2.464, 7.519, 10.974], [-3.637, 3.048, 10.974], [-4.81, -1.422, 10.974], [-7.861, 3.861, 10.974], [-9.034, -0.61, 10.974], [-12.085, 4.674, 10.974], [-10.755, 1.287, 10.974], [-11.928, -3.184, 10.974], [-14.979, 2.1, 10.974], [-1.134, 4.132, 10.974], [-2.307, -0.339, 10.974], [-5.358, 4.945, 10.974], [-6.531, 0.474, 10.974], [-9.582, 5.758, 10.974], [-12.671, 2.439, 9.596], [-13.845, -2.032, 9.596], [-1.877, 9.754, 9.596], [-3.05, 5.284, 9.596], [-4.224, 0.813, 9.596], [-7.274, 6.096, 9.596], [-8.448, 1.626, 9.596], [-9.621, -2.845, 9.596], [-10.168, 3.522, 9.596], [-11.342, -0.948, 9.596], [-12.515, -5.419, 9.596], [-15.565, -0.136, 9.596], [-1.721, 1.897, 9.596], [-4.771, 7.18, 9.596], [-5.945, 2.71, 9.596], [-7.118, -1.761, 9.596], [-12.085, 4.674, 8.264], [-13.258, 0.203, 8.264], [-14.431, -4.268, 8.264], [-2.464, 7.519, 8.264], [-3.637, 3.048, 8.264], [-4.81, -1.422, 8.264], [-7.861, 3.861, 8.264], [-9.034, -0.61, 8.264], [-9.582, 5.758, 8.264], [-10.755, 1.287, 8.264], [-11.928, -3.184, 8.264], [-14.979, 2.1, 8.264], [-1.134, 4.132, 8.264], [-2.307, -0.339, 8.264], [-5.358, 4.945, 8.264], [-6.531, 0.474, 8.264], [-9.621, -2.845, 7.009], [-12.671, 2.439, 7.009], [-13.845, -2.032, 7.009], [-1.877, 9.754, 7.009], [-3.05, 5.284, 7.009], [-4.224, 0.813, 7.009], [-7.274, 6.096, 7.009], [-8.448, 1.626, 7.009], [-7.118, -1.761, 7.009], [-10.168, 3.522, 7.009], [-11.342, -0.948, 7.009], [-12.515, -5.419, 7.009], [-15.565, -0.136, 7.009], [-1.721, 1.897, 7.009], [-4.771, 7.18, 7.009], [-5.945, 2.71, 7.009]]}}], "notes_on_the_results": {"notes": ["in the first cell, the atoms of the sheet's lowest plane lie from 1.27 to 1.90 Å over the contact's top plane, and the barriers are means over places that differ by up to 0.20 eV", "in the second cell, the atoms of the sheet's lowest plane lie from 1.27 to 1.90 Å over the contact's top plane, and the barriers are means over places that differ by up to 0.18 eV", "the sheet is bound by over 2 J/m², so mixed states probably fill its gap, and the barriers only say where the free sheet's edges would lie"]}, "run_times": ["starting structure from the learned potential PET-MAD, 2 runs (135 to 151 atoms): 68 to 155 s each on 16 vCPUs (AMD EPYC, Intel Xeon).", "r²SCAN+rVV10 relaxation in our DFT code, 2 runs (135 to 151 atoms): 2,455 to 3,607 s each on 60 vCPUs (Intel Xeon).", "r²SCAN+rVV10 single point in our DFT code, 2 runs (135 to 151 atoms): 335 to 494 s each on 60 vCPUs (AMD EPYC, Intel Xeon).", "r²SCAN+rVV10 single points on the whole and its two parts in our DFT code, 2 runs (135 to 151 atoms): 392 to 1,240 s each on 60 vCPUs (AMD EPYC, Intel Xeon)."]}